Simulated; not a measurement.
{"formula": "GaAsO4", "space_group": "P3_121", "property": "point defect", "of": {"defect": "interstitial As"}, "method": {"name": "DD-RSH-CAM supercell at one k-point, with the atoms held where r²SCAN left them after a search in PBEsol, and corrected for its size", "program": "VASP 6.6.1, with our DFT code for the band gap and the permittivities, and pydefect 0.10.1 for the correction", "known_error": "This sort of defect wasn't checked systematically, but donors' levels deeper than 0.1 eV were 0.4 eV from measured ones on average, and anion vacancies' 0.2 eV."}, "notes": ["Charges from +3 to +1 were calculated, in a supercell of 72 atoms whose images lie 10.0 Å apart. There, at one mean-value k-point, away from Γ, VASP relaxed twelve defect structures with PBEsol, and then, with r²SCAN, the best at each charge that the defect held. A relaxation stops, often at its first step in the second functional, once it is predicted to gain under 4 meV more in the first or 8 meV in the second, and that gain is counted. One that runs out of steps may have up to 50 meV left. The size correction (after Kumagai and Oba) uses a static permittivity of 5.9 to 6.0 by axis.", "Each charge's spin was chosen in PBEsol, at a k-point that splits degenerate levels, so a higher one may be the true one. Only its likeliest places were calculated, so a lower one may have been missed. Only the nearest neighbours are listed, so longer bonds may be left out.", "The remaining notes are on the crystal's structure and ground state.", "The gap in r²SCAN is typically 20 to 30% too narrow, by our tests."], "caution": "Some of these results are doubtful; see the notes after them.", "values": {"host_band_gap_eV": 7.95, "stable_charges": [3, 2, 1, 0], "further_charges_may_be_stable": true, "transition_levels": [{"charges": "+3/+2", "above_valence_band_eV": 4.9, "below_conduction_band_eV": 3.05}, {"charges": "+2/+1", "above_valence_band_eV": 5.13, "below_conduction_band_eV": 2.82}, {"charges": "+1/0", "above_valence_band_eV": 7.79, "below_conduction_band_eV": 0.16, "kind": "shallow donor"}]}, "structure": {"cell": {"a": 4.999, "c": 11.439}, "sites": [["Ga", "3a", 0.451, 0, "1/3"], ["As", "3b", 0.4491, 0, "5/6"], ["O", "6c", 0.0801, 0.6825, 0.2836], ["O", "6c", 0.1014, 0.7044, 0.7949]], "relaxed_in": "r²SCAN", "starting_structure": "a measured one from the Crystallography Open Database"}, "ground_state": {"method": "r²SCAN", "program": "our DFT code", "energy_above_hull_meV_per_atom": 0, "magnetic_order": "none"}, "notes_on_the_results": {"notes": ["VASP then ran DD-RSH-CAM on three of the defect's structures and on the perfect cell, with the atoms held. Those are the states that were stable in r²SCAN or might become so, and the hybrid hasn't tested any other charge. The valence-band top is the perfect cell's highest level, moved by r²SCAN's step from its k-point to the true top, and the gap of 8.0 eV is DD-RSH-CAM's by our DFT code. DD-RSH-CAM's share of exact exchange falls from 100% at short range to 34% at long range, which is the inverse of the crystal's electronic permittivity, and is half way between at 0.4 Å.", "As the Fermi level rises through the gap, the defect's charge goes from +3 to +2, then +1, then 0. (+3/+2) lies 4.90 eV above the valence-band top and 3.05 eV below the conduction-band bottom. (+2/+1) lies 5.13 eV above the valence-band top and 2.82 eV below the conduction-band bottom. (+1/0) is shallow: no supercell had that charge, and a hydrogen-like model with a calculated band mass of 0.43 free-electron masses binds it by roughly 0.16 eV. No negative state was found to be stable in the gap.", "Counting from the valence-band top, the study from r²SCAN's energies, in HSE06's gap of 5.4 eV, has (+3/+2) at 2.79 eV; (+2/+1) at 3.25 eV; (+1/0) shallow, about 0.16 eV from the conduction-band bottom by a hydrogen-like model. That puts (+3/+2) 2.61 eV and (+2/+1) 2.16 eV below HSE06's conduction-band bottom.", "At a charge of +3, it has 4 O at 1.82 to 2.14 Å, and one Ga atom has moved 1.5 Å away from it. At a charge of +2, with one unpaired electron and 88% of the atoms' spin on two O and one As, it has 3 O at 1.82 to 1.99 Å, and one Ga atom has moved 1.8 Å away from it. At a charge of +1, it has 2 O at 1.70 to 2.06 Å, and one Ga atom has moved 1.9 Å away from it.", "At a charge of +1, DD-RSH-CAM leaves a force of 2.4 eV/Å, net of any in the perfect cell, on an atom, so that state might gain up to some tenths of an eV by relaxing.", "No run was made at a charge of 0, so a deeper state there isn't ruled out. No run was made at a negative charge, since the search stops where PBEsol shows no level of the defect's own for more electrons, so such a state isn't ruled out. The search stops at a charge of +3, though the defect has more electrons to lose. So a level may be missing where the Fermi level is low. No search was made for a distortion that traps its electron on the host's atoms, and one so light is taken to stay free.", "A shallow level's depth isn't the hybrid's own, since the model takes its mass and permittivity from the study in r²SCAN. The charge +2 is stable by only 0.11 eV, which is within this method's error, so it may not be stable at all. In our tests on nine oxides of Zn, Cd or main-group metals, DD-RSH-CAM's gap was always wider than the measured one, by 0.7 eV on average. So this gap may be too wide, and levels may lie nearer one edge or both than is given."]}, "run_times": {"this_property": ["Our DFT code, r²SCAN DFPT permittivity and Born charges with their ground state (18 atoms, 50 k-points, further k-points of its own for the field's response): 12 s on 16 vCPUs (AMD EPYC).", "Our DFT code, RPA@r²SCAN dielectric matrix at one q-point with its ground state (18 atoms, 4 k-points, 1,033 empty bands, 150 eV screening cutoff): 19 s on 16 vCPUs (AMD EPYC).", "Our DFT code, DD-RSH-CAM single point (18 atoms, 36 k-points): 49 s on 16 vCPUs (AMD EPYC).", "Our DFT code, r²SCAN single point (18 atoms, 50 k-points): 8 s on 4 vCPUs (AMD EPYC 9R45).", "Our DFT code, HSE06 single point (18 atoms, 36 k-points): 29 s on 16 vCPUs (AMD EPYC).", "Our DFT code, r²SCAN single point with band energies (18 atoms, 72 k-points, bands at 4 k-points): 12 s on 4 vCPUs (Intel Xeon 6975P-C).", "Our DFT code, r²SCAN DFPT Γ-point phonons, permittivity and Born charges with their ground state (18 atoms, 50 k-points, further k-points of its own for the field's response): 1.8 min on 4 vCPUs (Intel Xeon 6975P-C).", "pydefect, finite-size charge corrections, 18 runs: 2 to 3 s each on 4 vCPUs, summing to 40 s.", "Its runs, timed or not, include those on the perfect crystal, and the semilocal search for the defect's structures."]}}